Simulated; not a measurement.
{"formula": "Zr4AlC2S", "space_group": "P-6m2", "property": "electric field gradients and quadrupole couplings", "method": {"name": "r²SCAN", "program": "dft", "known_error": "In our tests on 74 crystals, 83 quadrupole couplings of various elements lay typically 10% from the measured ones, and within 25% four times in five, though small ones can be far off."}, "notes": ["The gradients are for atoms at rest. Vzz is the tensor's principal value of largest size. A coupling is the size of eQVzz/h, for the isotope's tabulated quadrupole moment Q (Stone, IAEA, INDC(NDS)-0833, 2021). A site's number counts its element's sites in the structure's order.", "At Zr1, Zr2, C and S, a coarser mesh of k-points may change the gradient by up to a quarter, or by 0.04 × 10²¹ V/m² where it is small."], "values": {"sites": {"Zr1": {"Vzz_1e21_V_per_m2": 0.46, "asymmetry": 0.0, "isotope": "91Zr", "quadrupole_coupling_size_MHz": 1.97, "highest_NQR_line_MHz": 0.59}, "Zr2": {"Vzz_1e21_V_per_m2": 3.78, "asymmetry": 0.0, "isotope": "91Zr", "quadrupole_coupling_size_MHz": 16.1, "highest_NQR_line_MHz": 4.83}, "Al": {"Vzz_1e21_V_per_m2": -5.39, "asymmetry": 0.0, "Vzz_axis": "along c", "isotope": "27Al", "quadrupole_coupling_size_MHz": 19.1, "highest_NQR_line_MHz": 5.73}, "C": {"Vzz_1e21_V_per_m2": 0.31, "asymmetry": 0.0}, "S": {"Vzz_1e21_V_per_m2": 2.92, "asymmetry": 0.0, "isotope": "33S", "quadrupole_coupling_size_MHz": 4.9, "highest_NQR_line_MHz": 2.45}}}, "structure": {"cell": {"a": 3.376, "c": 13.346}, "sites": [["Zr", "2g", 0, 0, 0.3623], ["Zr", "2h", "1/3", "2/3", 0.1757], ["Al", "1a", 0, 0, 0], ["C", "2i", "2/3", "1/3", 0.2694], ["S", "1d", "1/3", "2/3", 0.5]], "relaxed_in": "r²SCAN", "starting_structure": "a calculated one from the Open Quantum Materials Database"}, "ground_state": {"method": "r²SCAN", "program": "dft", "energy_above_hull_meV_per_atom": 22, "magnetic_order": "none"}, "notes_on_the_results": {"notes": ["By Löwdin's projections, Al's p orbital along the axis of Vzz holds 1.05 electrons, and the two across it 0.64 each on average. These counts move charge from anions to cations, so they compare only between sites with like neighbours, and to about 0.03 electron. In our tests such counts followed large changes of a gradient, but not always those of about 10%."]}, "run_times": {"this_property": ["r²SCAN single point with electric field gradients (8 atoms, 3,456 k-points): 12 s on 16 vCPUs (AMD EPYC).", "r²SCAN single point with electric field gradients (8 atoms, 1,805 k-points): 21 s on 4 vCPUs (AMD EPYC).", "r²SCAN single point (8 atoms, 900 k-points): 19 s on 4 vCPUs (AMD EPYC).", "Together these used 5.9 vCPU-minutes."]}}